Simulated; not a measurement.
{"material": "amorphous SrTiO₃ on AlGaAs₂", "family": "amorphous insulators on silicon, germanium and other cubic channels", "design": {"channel": "AlGaAs2", "host": "Sr", "guest": "Ti", "share": 0.5, "nitrogen": 0}, "what": "one cell of amorphous SrTiO₃", "formula": "Sr21Ti21O63", "method": "Quenched from the melt with the learned potential PET-MAD, which also gave the vibrations, and relaxed with its cell in r²SCAN (our DFT code). The gap with vibrations is from one snapshot, so its difference from the gap at rest is noisy. A gap is at Γ. It passes over one filled level for every 20 anions, and up to as many empty ones that are spread over fewer than ten atoms. The optical permittivity is from r²SCAN in VASP.", "check_against_measurements": {"summary": "This method failed its check, against internal photoemission from one group on 12 channels and photoemission from seven groups on silicon. Between channels, a change in the insulator's conduction edge over the channel's valence edge was 0.68 eV off (root mean square), where 0.5 was allowed and predicting no change gives 0.70. A change of insulator was 0.69 eV off for electrons, against 0.64, and 0.87 for holes, against 0.92. Without silica, both were about twice as far off as predicting no change. Against internal photoemission, the conduction edges of insulators other than silica lay 0.5 eV too low on silicon, on average, and 0.5 eV too high on germanium. Barriers for holes were 0.7 eV too high on average, and Al₂O₃'s and HfO₂'s on silicon 0.9 to 2.3 eV too high. Nine of the alloy channels weren't compared, SiGe among them. The channel's gap, which the barrier for electrons subtracts, is unchecked, as are the density, the permittivity and the bonds.", "properties": {}}, "caveats": ["By our own rule, a cell is partly crystallised if its cations' strongest Bragg peak is over half a perfect crystal's. Glassy ones have 0.15 to 0.4 of it, and some lie between.", "The hybrid's gaps of these glasses can miss those of real films by about 2 eV either way. Silica's is 9.9 eV against a measured 8.9 (Afanas'ev and Stesmans, 2000)."], "quench_ps": 13.8, "partly_crystallised": false, "density_g_cm3": 3.807, "optical_permittivity_zz": 3.451, "gap_ev": {"r2scan": 4.209, "hse06": 5.44, "dielectric_dependent_pbe0": 6.619, "dielectric_dependent_pbe0_with_vibrations": 6.195}, "cations": {"Sr": {"anions_around": 6.476, "median_bond_angstrom": 2.56}, "Ti": {"anions_around": 4.714, "median_bond_angstrom": 1.867}}, "largest_force_left_ev_angstrom": 0.053, "structure_from_learned_potential": {"lattice_angstrom": [[11.889, 0.0, 0.0], [0.0, 11.889, 0.0], [0.0, 0.0, 11.889]], "sites_fractional": [["O", 0.9805, 0.8077, 0.1285], ["Sr", 0.6515, 0.7793, 0.5607], ["Ti", 0.156, 0.6735, 0.5311], ["Ti", 0.2193, 0.783, 0.1056], ["Sr", 0.9841, 0.3542, 0.6076], ["Sr", 0.3531, 0.9569, 0.567], ["O", 0.8628, 0.5922, 0.7339], ["O", 0.6264, 0.8808, 0.9419], ["O", 0.8655, 0.2489, 0.1739], ["O", 0.168, 0.315, 0.7069], ["O", 0.3033, 0.316, 0.0207], ["O", 0.8457, 0.9692, 0.9218], ["Ti", 0.0093, 0.7495, 0.2638], ["Ti", 0.6967, 0.0288, 0.9582], ["O", 0.0522, 0.7374, 0.4406], ["Ti", 0.168, 0.8849, 0.3992], ["Sr", 0.0037, 0.3816, 0.2597], ["Ti", 0.7235, 0.5513, 0.6879], ["Sr", 0.0309, 0.0288, 0.1533], ["Sr", 0.8956, 0.6043, 0.4435], ["O", 0.2536, 0.5608, 0.4765], ["O", 0.718, 0.5822, 0.5391], ["O", 0.8544, 0.7843, 0.3319], ["O", 0.648, 0.6789, 0.7374], ["O", 0.511, 0.0762, 0.3339], ["Sr", 0.1293, 0.3198, 0.9123], ["Ti", 0.2604, 0.4469, 0.3633], ["O", 0.1411, 0.1799, 0.2981], ["O", 0.6986, 0.2352, 0.4637], ["Ti", 0.2918, 0.2315, 0.6882], ["O", 0.1786, 0.6643, 0.0239], ["O", 0.8414, 0.0106, 0.2545], ["Ti", 0.1739, 0.2227, 0.4366], ["O", 0.3975, 0.334, 0.6693], ["O", 0.4934, 0.8505, 0.4625], ["Ti", 0.391, 0.2153, 0.9482], ["O", 0.5458, 0.543, 0.9948], ["Sr", 0.3226, 0.5259, 0.0827], ["Ti", 0.7287, 0.3825, 0.4892], ["O", 0.032, 0.0146, 0.7634], ["O", 0.9962, 0.7326, 0.8444], ["O", 0.6149, 0.4658, 0.7751], ["O", 0.9879, 0.3911, 0.0419], ["Ti", 0.5424, 0.4457, 0.2884], ["Sr", 0.3494, 0.1872, 0.2237], ["O", 0.654, 0.523, 0.2085], ["O", 0.4144, 0.1129, 0.051], ["O", 0.0785, 0.5063, 0.8235], ["O", 0.1958, 0.4551, 0.2322], ["Sr", 0.6927, 0.1706, 0.253], ["Ti", 0.9201, 0.094, 0.8567], ["O", 0.7671, 0.3863, 0.6394], ["O", 0.4326, 0.8894, 0.7591], ["O", 0.4035, 0.5185, 0.289], ["Ti", 0.5011, 0.4573, 0.87], ["Sr", 0.7965, 0.7843, 0.8387], ["O", 0.8605, 0.4058, 0.4204], ["Sr", 0.1517, 0.858, 0.8359], ["Ti", 0.8754, 0.2869, 0.0335], ["O", 0.6621, 0.0343, 0.1005], ["O", 0.5259, 0.0743, 0.6287], ["O", 0.7574, 0.3991, 0.004], ["Sr", 0.7422, 0.0816, 0.5871], ["O", 0.9824, 0.6028, 0.2463], ["O", 0.1654, 0.6995, 0.688], ["O", 0.9987, 0.1719, 0.9657], ["O", 0.7883, 0.1727, 0.9455], ["O", 0.321, 0.3061, 0.3876], ["O", 0.1398, 0.9508, 0.5528], ["O", 0.583, 0.4255, 0.4344], ["Sr", 0.4733, 0.9304, 0.0859], ["Ti", 0.5523, 0.9861, 0.7503], ["Sr", 0.3884, 0.7254, 0.33], ["Ti", 0.8715, 0.9321, 0.376], ["O", 0.3695, 0.7514, 0.1163], ["O", 0.7097, 0.9452, 0.431], ["O", 0.262, 0.7837, 0.4845], ["O", 0.1762, 0.7743, 0.2611], ["O", 0.2732, 0.9724, 0.3512], ["O", 0.2845, 0.1568, 0.5505], ["O", 0.0283, 0.9282, 0.3332], ["O", 0.528, 0.31, 0.2339], ["O", 0.9069, 0.9766, 0.5322], ["Sr", 0.4999, 0.7273, 0.868], ["Sr", 0.2634, 0.4965, 0.6857], ["Sr", 0.6909, 0.2768, 0.8071], ["Ti", 0.0248, 0.6182, 0.7438], ["O", 0.3061, 0.1615, 0.828], ["O", 0.5094, 0.3099, 0.908], ["O", 0.1242, 0.3691, 0.4382], ["O", 0.5709, 0.8467, 0.2436], ["O", 0.3805, 0.5429, 0.8433], ["O", 0.0418, 0.5607, 0.5875], ["Sr", 0.9852, 0.6037, 0.0208], ["Sr", 0.4855, 0.2355, 0.491], ["O", 0.0526, 0.1707, 0.5343], ["O", 0.5912, 0.094, 0.8586], ["Sr", 0.7581, 0.8327, 0.1448], ["Ti", 0.6895, 0.5267, 0.0582], ["Ti", 0.5683, 0.9385, 0.3633], ["Ti", 0.0289, 0.0353, 0.6044], ["O", 0.6829, 0.9207, 0.7053], ["O", 0.1987, 0.9139, 0.0341], ["O", 0.7687, 0.651, 0.025], ["O", 0.8718, 0.169, 0.7328]]}, "structure_after_r2scan": {"lattice_angstrom": [[11.987, -0.08, 0.228], [-0.08, 11.878, -0.03], [0.228, -0.03, 11.809]], "sites_fractional": [["O", 0.9736, 0.8048, 0.1233], ["Sr", 0.6425, 0.7714, 0.5681], ["Ti", 0.1555, 0.6789, 0.5256], ["Ti", 0.2232, 0.7846, 0.094], ["Sr", 0.9821, 0.3633, 0.6098], ["Sr", 0.3526, 0.9573, 0.5696], ["O", 0.8617, 0.5901, 0.7314], ["O", 0.6347, 0.8704, 0.9568], ["O", 0.8776, 0.2419, 0.1733], ["O", 0.1693, 0.3258, 0.7017], ["O", 0.2926, 0.3285, 0.0218], ["O", 0.8478, 0.9662, 0.916], ["Ti", 0.0099, 0.7496, 0.2567], ["Ti", 0.7005, 0.0212, 0.9646], ["O", 0.0554, 0.7416, 0.4348], ["Ti", 0.1732, 0.887, 0.3848], ["Sr", 0.0099, 0.3851, 0.259], ["Ti", 0.7222, 0.547, 0.6907], ["Sr", 0.0283, 0.0283, 0.1443], ["Sr", 0.8975, 0.6082, 0.4439], ["O", 0.259, 0.5682, 0.4767], ["O", 0.7187, 0.579, 0.542], ["O", 0.8576, 0.7809, 0.332], ["O", 0.645, 0.6713, 0.7453], ["O", 0.5182, 0.0721, 0.354], ["Sr", 0.1293, 0.3318, 0.9087], ["Ti", 0.2636, 0.452, 0.3652], ["O", 0.15, 0.1771, 0.3116], ["O", 0.7008, 0.2364, 0.4633], ["Ti", 0.2902, 0.2399, 0.6929], ["O", 0.179, 0.6651, 0.0165], ["O", 0.8434, 0.0081, 0.2554], ["Ti", 0.1778, 0.2321, 0.4452], ["O", 0.3977, 0.3434, 0.679], ["O", 0.4919, 0.8456, 0.4683], ["Ti", 0.3745, 0.2191, 0.9589], ["O", 0.5454, 0.5307, 0.9894], ["Sr", 0.3233, 0.5282, 0.0817], ["Ti", 0.7319, 0.3839, 0.4898], ["O", 0.0317, 0.0195, 0.7552], ["O", 0.9902, 0.7363, 0.8414], ["O", 0.6105, 0.4548, 0.7711], ["O", 0.9873, 0.3959, 0.0428], ["Ti", 0.5437, 0.4391, 0.29], ["Sr", 0.3567, 0.1599, 0.2523], ["O", 0.6565, 0.5098, 0.2018], ["O", 0.3925, 0.1139, 0.061], ["O", 0.0751, 0.5133, 0.8175], ["O", 0.1986, 0.4674, 0.2372], ["Sr", 0.6992, 0.1706, 0.2553], ["Ti", 0.9163, 0.096, 0.8516], ["O", 0.7674, 0.3834, 0.64], ["O", 0.434, 0.8859, 0.7638], ["O", 0.4096, 0.5173, 0.2873], ["Ti", 0.4924, 0.4486, 0.8642], ["Sr", 0.7918, 0.7799, 0.8397], ["O", 0.8649, 0.4086, 0.4201], ["Sr", 0.1427, 0.864, 0.8344], ["Ti", 0.8816, 0.2845, 0.0327], ["O", 0.6632, 0.0313, 0.109], ["O", 0.5269, 0.0795, 0.6378], ["O", 0.7601, 0.3902, 0.9975], ["Sr", 0.7408, 0.0799, 0.5835], ["O", 0.9814, 0.6023, 0.2427], ["O", 0.1614, 0.7095, 0.6822], ["O", 0.9983, 0.1807, 0.9545], ["O", 0.7897, 0.1668, 0.9512], ["O", 0.3233, 0.3114, 0.3939], ["O", 0.1442, 0.9645, 0.5332], ["O", 0.588, 0.4276, 0.4351], ["Sr", 0.4766, 0.9379, 0.0892], ["Ti", 0.5509, 0.9856, 0.754], ["Sr", 0.3912, 0.7287, 0.3211], ["Ti", 0.8759, 0.9296, 0.3744], ["O", 0.3746, 0.7558, 0.0946], ["O", 0.7115, 0.9329, 0.4339], ["O", 0.2613, 0.7911, 0.4736], ["O", 0.1766, 0.7707, 0.2486], ["O", 0.2869, 0.9608, 0.3222], ["O", 0.2891, 0.161, 0.5563], ["O", 0.0317, 0.9264, 0.3229], ["O", 0.5297, 0.2987, 0.247], ["O", 0.9093, 0.983, 0.5262], ["Sr", 0.4947, 0.724, 0.884], ["Sr", 0.2658, 0.5084, 0.6871], ["Sr", 0.6882, 0.2705, 0.818], ["Ti", 0.0216, 0.6237, 0.739], ["O", 0.2921, 0.1731, 0.8356], ["O", 0.4999, 0.3021, 0.9109], ["O", 0.1257, 0.3766, 0.439], ["O", 0.5661, 0.8433, 0.2457], ["O", 0.3773, 0.5429, 0.8486], ["O", 0.0419, 0.5673, 0.582], ["Sr", 0.9832, 0.6062, 0.0176], ["Sr", 0.4901, 0.2427, 0.4981], ["O", 0.0525, 0.1814, 0.5431], ["O", 0.5917, 0.0817, 0.8726], ["Sr", 0.755, 0.8219, 0.1482], ["Ti", 0.6878, 0.5165, 0.0498], ["Ti", 0.5725, 0.9324, 0.3697], ["Ti", 0.0307, 0.0402, 0.5971], ["O", 0.6789, 0.9181, 0.7058], ["O", 0.1886, 0.9144, 0.0282], ["O", 0.7675, 0.6421, 0.0206], ["O", 0.8609, 0.1656, 0.7318]]}, "run_times": ["r²SCAN and HSE06 on the channel's crystal in our DFT code (8 atoms): 41 s on 16 vCPUs (AMD EPYC).", "melt, quench and vibrations of the glass with PET-MAD, 6 runs (105 atoms): 3,037 to 3,179 s each on 4 vCPUs (AMD EPYC).", "r²SCAN relaxation of the glass in our DFT code, 6 runs (105 atoms): 158 to 1,038 s each on 16 vCPUs (AMD EPYC, Intel Xeon).", "levels of the glass in our DFT code, once with HSE06 and twice with dielectric-dependent PBE0, 6 runs (105 atoms): 430 to 1,844 s each on 16 vCPUs (AMD EPYC, Intel Xeon).", "melt and quench of the insulator on the channel with PET-MAD, 10 runs (230 atoms): 1,065 to 1,480 s each on 16 vCPUs (AMD EPYC).", "r²SCAN relaxation of the stack in our DFT code, 10 runs (230 atoms): 294 to 500 s each on 16 vCPUs (AMD EPYC, Intel Xeon)."]}